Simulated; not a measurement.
{"formula": "BaCaMg2Ge2", "space_group": "P-3m1", "property": "lattice thermal conductivity", "of": {"temperature_K": 600}, "method": {"name": "the phonons' Boltzmann equation with three-phonon, four-phonon and isotope scattering but none by electrons, and wave-like tunnelling between branches, on forces from r²SCAN", "program": "The DFT code, phono3py 4.13 and FourPhonon 1.3, with our own scripts for the force constants", "known_error": "In our tests near 300 K, some in PBEsol, crystals that were too anharmonic for this method or had imaginary modes came out at 0.3 to 4 times the measured value."}, "notes": ["The crystal is taken as perfectly ordered, and any mixing of its elements on one kind of site, as in a solid solution, would usually lower the conductivity, and greatly if their masses differ widely.", "In r²SCAN the crystal has no gap, or one of under 0.1 eV. Heat that electrons carry, which is most of a good metal's, is left out, and so is their scattering of phonons. In our test, InAs, InSb and black phosphorus, whose calculated gaps are under 0.1 eV, came within 13% of their measured conductivities. Cu, TiC and θ-TaN came within 15% of the lattice's part in published calculations that have that scattering, but W was 4 times as high. Al was about 2 to 3.5 times as high as published even without it. TiN, HfN, TaC and NbC, which were checked for their high values, were 4 to 9 times as high as published lattice parts.", "The supercells' electrons are smeared by 0.2 eV, which weakens any anomaly that comes from the Fermi surface.", "Wavevectors q are in the reciprocal axes of the conventional cell."], "caution": "Some of these results are doubtful; see the notes after them.", "structure": {"cell": {"a": 4.724, "c": 8.215}, "sites": [["Ba", "1a", 0, 0, 0], ["Ca", "1b", 0, 0, 0.5], ["Mg", "2d", "1/3", "2/3", 0.3223], ["Ge", "2d", "1/3", "2/3", 0.7146]], "relaxed_in": "r²SCAN", "starting_structure": "a calculated one from the Alexandria database"}, "values": {"conductivity_W_per_m_K": null}, "ground_state": {"method": "r²SCAN", "program": "dft", "energy_above_hull_meV_per_atom": 66, "magnetic_order": "none"}, "notes_on_the_results": {"notes": ["The conductivity isn't settled, since at 600 K the calculated widths of its phonons are on average 16.7% of their frequencies, counting none as over 100%, and we trust this perturbation theory only up to 8%. Without four-phonon scattering, whose calculated rates are unsure once they are so high, the mean width would be 10.5%. The fitted force constants give no imaginary phonon.", "The solution itself came to 0.64 W/(m K), as a mean over directions. That and the figures below may be far off, and count as no values. In our tests, crystals that were too anharmonic mostly came out at 0.4 to 0.9 times their measured conductivities, but CuI at 4 times. The force constants were fitted to the forces in 124 randomly displaced supercells, without the long-range forces of Born charges, which need a gap.", "By direction, the solution came to 0.77 W/(m K) in the plane of a and b, and 0.40 along c.", "The heat capacity is 1.54 MJ/(m³ K). In displacements as large as classical thermal motion's, the cubic forces are 25% of the harmonic ones. The strongest bonds set that figure, which says little of a loosely held atom. Over all the modes, most of which carry little heat, the phonons' widths are on average 16.7% of their frequencies, and would be 10.5% without four-phonon scattering. Four-phonon collisions make 27% of the scattering of those that carry the heat.", "Half of the heat is carried by phonons below 45 cm⁻¹, and nine tenths below 157, in a spectrum that reaches 302 and whose widest gap runs from 218 to 257. Half is carried by free paths of over 4.9 nm, in modes that hold 0.83% of the heat capacity. Half is carried by phonons that are faster than 2.4 km/s, and half by those that live longer than 2.0 ps. These medians follow whichever modes still carry the heat, so more scattering can raise them.", "By frequency, in steps of 25 cm⁻¹ from zero, the shares of the heat are 18, 38, 14, 8, 5, 6, 4, 1 and 2%, with 5% above 225. By branch, counted from the lowest at each wavevector, the first 6 carry 15, 30, 22, 3, 5 and 3%, and the other 12 together 23%.", "These are the 8 modes with the largest shares of the heat on this mesh of 2,025 wavevectors, each with its number of equivalent wavevectors, its frequency, speed and lifetime, and their joint share: branch 3 at q = (1/15, 0, 0), ×6, 26 cm⁻¹, 4.6 km/s, 8.5 ps, 6.8%; branch 2 at q = (1/15, 0, 0), ×6, 16 cm⁻¹, 2.9 km/s, 14 ps, 4.3%; branch 1 at q = (1/15, 0, 0), ×6, 16 cm⁻¹, 2.9 km/s, 11 ps, 3.4%; branch 2 at q = (1/15, 0, 1/9), ×6, 20 cm⁻¹, 2.7 km/s, 15 ps, 3.2%; branch 3 at q = (0, 1/15, 1/9), ×6, 32 cm⁻¹, 4.3 km/s, 3.7 ps, 2.1%; branch 3 at q = (1/15, 0, 1/9), ×6, 33 cm⁻¹, 4.4 km/s, 3.4 ps, 2.0%; branch 2 at q = (1/15, 1/15, 1/9), ×12, 30 cm⁻¹, 2.7 km/s, 4.8 ps, 1.8%; branch 2 at q = (0, 1/15, 1/9), ×6, 22 cm⁻¹, 2.9 km/s, 6.8 ps, 1.8%. The modes nearest Γ also stand for the longer waves that the mesh misses, so their shares, and those of the lowest frequencies, depend on the mesh. The four-phonon rates are sampled at random, so the lifetime and share of a mode that is scattered mostly that way can be far off.", "It would be 29% higher without four-phonon scattering, the same with one isotope of each element, and the same by relaxation times. Tunnelling between modes gives 39% of it, or 0.25 W/(m K), which is left out of the shares of the heat above. Our own correction for the longest sound waves, which phono3py's mesh samples poorly, gives 8% of the conductivity. In grains of 100 nm, whose walls scatter every phonon, it is 0.60 W/(m K), or 94% as much. That includes 0.25 W/(m K) of tunnelling, which was calculated again with the walls' scattering added to the modes' widths. Of the heat in those grains, tunnelling aside, half is carried below 49 cm⁻¹ and nine tenths below 162, and the lowest three branches carry 63%. With tunnelling, the conductivity within such a grain is 0.71 W/(m K) along a, 0.71 along b and 0.37 along c. Tunnelling isn't calculated again for the mean values without four-phonon scattering and with one isotope of each element, but is held at 0.25 W/(m K).", "By the fitted force constants, the lowest optical mode at Γ is 65 cm⁻¹, moving the atoms mostly along c, with 58% of its kinetic energy on Ge and 35% on Ba; and the lowest mode of the waves that double the cell, at M, is 21 cm⁻¹, with 41% of its kinetic energy on Mg, 33% on Ba and 20% on Ca. Under 40 cm⁻¹ the fit can be off by tens of cm⁻¹, and can hide a weak instability. A mode can be low because its atoms are heavy, so these shares needn't show which atom is held most loosely.", "At 600 K its phonons are strongly damped. Heat then also shifts their frequencies, which is left out, and can change the value by a third or more.", "A separate calculation of its harmonic spectrum, by frozen waves, found no imaginary mode at its own wavevectors."]}, "run_times": {"this_property": ["Drawing of randomly displaced supercells: 1 s on 4 vCPUs (Intel Xeon).", "r²SCAN single point, 122 runs: from 7 s (18 atoms, 54 k-points) to 46 s (30 atoms, 36 k-points) on 16 vCPUs, summing to 34 min.", "r²SCAN single point, 6 runs (18 atoms, 3×3×3 k-mesh): 22 to 25 s each on 4 vCPUs (Intel Xeon), summing to 2.4 min.", "phono3py and FourPhonon, phonon Boltzmann transport with three-phonon scattering and randomly sampled four-phonon processes, after a fit of force constants to given forces (6 atoms, 2,025 three-phonon q-points): 2.1 min on 16 vCPUs (Intel Xeon).", "Together these used 9.8 vCPU-hours."]}}